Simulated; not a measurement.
{"formula": "BP", "space_group": "F-43m", "property": "a dopant's or impurity's charge states, levels and formation energy", "of": {"defect": "Mg on B's site"}, "series": ["Guests on B's site in BP (F-43m)", "Mg on B's site in different crystals"], "results": {"r²SCAN": {"method": {"name": "r²SCAN supercell at one k-point, searched from several starting structures in PBEsol, corrected for its size, and set against HSE06's band edges, with the energies of the states that are stable or nearly so from a larger supercell of 128 atoms at four k-points", "program": "VASP 6.6.1 for the supercells and the alignment of the band edges, and our DFT code for the host's permittivities, gap in HSE06 and competing phases, with our own scripts for the search, the relaxations and the size correction", "known_error": "As it's run here, 23 levels of single acceptors were 0.20 eV from measured ones on average, or 48% of their mean depth, and mostly too deep. It gave no value for 1 more, which may be the harder ones. The tests of the method as it's run here weren't blind: the calculation, and our rules for which values count, were refined after results on those cases had been seen, though nothing was fitted to them. With earlier builds and no larger supercell, a blind test missed our pass mark on 15 acceptors, whose depths were 0.20 eV from measured ones on average (75% of the mean depth), and mostly too large. Formation energies were checked only for 8 interstitial 3d metals in Si, and were 0.43 eV (16%) from measured ones on average, and mostly too low.", "formation_energies": "They are VASP's, all lowered by 0.02 eV, which is our DFT code's difference from it on single points at a charge of −1, each with its own elements. That is because VASP's PAW files here are lighter."}, "values": {"host_band_gap_in_HSE06_eV": 1.96, "stable_charges": [0, -1], "further_charges_may_be_stable": true, "transition_levels": [{"charges": "0/-1", "above_valence_band_eV": 0.77, "below_conduction_band_eV": 1.19}], "formation_energy_with_fermi_level_at_valence_band_top_eV": {"0": 4.97, "-1": 5.74}, "formation_energy_with_fermi_level_in_mid_gap_eV": 4.76, "growth_for_these_energies": {"favours_the_defect": "most", "chemical_potentials_from_elements_at_0_K_eV": {"Mg": -1.25, "B": -0.78}, "in_equilibrium_with": ["solid MgP₄ from the Materials Project", "solid Mg₃P₂ from the Materials Project"]}, "unpaired_electrons": {"0": 1, "-1": 0}}, "bader_charges": {"method": "Bader's partition of r²SCAN's density in our DFT code, on VASP's structures and spins, in units of e. They are usually much smaller than formal charges.", "by_the_cell's_charge": {"+1": {"guest": 1.58, "atom_that_it_replaces": 0.68, "nearest_neighbours": [{"element": "P", "count": 4, "mean_charge": -1.04, "in_the_perfect_crystal": -0.68}]}, "0": {"guest": 1.57, "atom_that_it_replaces": 0.68, "nearest_neighbours": [{"element": "P", "count": 4, "mean_charge": -1.07, "in_the_perfect_crystal": -0.68}]}, "−1": {"guest": 1.58, "atom_that_it_replaces": 0.68, "nearest_neighbours": [{"element": "P", "count": 4, "mean_charge": -1.06, "in_the_perfect_crystal": -0.68}]}}}, "second_code": {"method": "Our DFT code repeated the stable states in r²SCAN as single points on VASP's structures and spins, with its own PAW files and its own energies of the elements. It then searched each for a lower electronic state, with the spin free and the atoms held. The structures, the band edges, any change in a larger supercell and any hydrogen-like estimate are taken from the first calculation, so those aren't checked.", "levels_above_valence_band": {"(0/−1)": {"VASP_eV": 0.77, "dft_eV": 0.75, "difference_as_percent_of_the_gap": -1.0}}, "formation_energy_from_the_elements_in_mid_gap": {"VASP_eV": 4.31, "dft_eV": 4.29, "difference_as_percent": -0.4}, "search_by_charge": {"+1": "It found no state more than 0.05 eV lower.", "0": "It found no state more than 0.05 eV lower.", "−1": "It found no state more than 0.05 eV lower."}}, "g0w0": {"method": "Our DFT code ran G₀W₀ from r²SCAN, without spin–orbit coupling, on the host's own cell, with a k-mesh of 5×5×5, and on the defect's closed shells, with the supercell's 54 sites and one k-point. A closed shell's quasiparticle gives the level with the atoms held, and our own code corrects that for the cell's size, taking its charge as a point. VASP's energy of the relaxation that follows is added where an electron leaves, and subtracted where one arrives. A level that takes several electrons at once is the mean of its steps. These levels weren't converged in the cell's size or checked against measurements, and a d or f level can depend strongly on the functional from which G₀W₀ starts.", "host's_gap_eV": 2.15, "levels": {"(0/−1)": {"r²SCAN's_level_as_percent_of_HSE06's_gap": 39, "G₀W₀'s_level_above_its_valence_band_eV": 0.65, "as_percent_of_its_gap": 30, "steps": [{"from_charge": -1, "to_charge": 0, "G₀W₀'s_level_with_the_atoms_held_eV": 0.78, "r²SCAN's_relaxation_energy_eV": 0.15, "change_in_a_larger_supercell_eV": -0.27}]}}}}, "HSE06": {"method": {"name": "HSE06 supercell at one k-point, with the atoms relaxed from where r²SCAN left them after a search in PBEsol, and corrected for its size, with r²SCAN's changes of energy in a larger supercell of 128 atoms at four k-points", "program": "Our DFT code, after the semilocal runs in VASP 6.6.1, with our own scripts for the search, the relaxations and the size correction", "known_error": "As it's run here, 22 levels of single acceptors were 0.12 eV from measured ones on average, or 29% of their mean depth. It gave no value for 2 more, which may be the harder ones. The tests of the method as it's run here weren't blind: the calculation, and our rules for which values count, were refined after results on those cases had been seen, though nothing was fitted to them."}, "values": {"host_band_gap_eV": 1.96, "stable_charges": [1, 0, -1], "transition_levels": [{"charges": "+1/0", "above_valence_band_eV": 0.11, "below_conduction_band_eV": 1.85}, {"charges": "0/-1", "above_valence_band_eV": 0.57, "below_conduction_band_eV": 1.39}], "capture_of_a_carrier": {"check_of_the_relaxation_energy": {"method": "r²SCAN in VASP, on its own structures, corrected for each cell's size", "in_the_first_supercell_at_one_k_point_eV": 0.11, "in_128_atoms_with_four_k_points_eV": 0.07, "note": "With those four the defect's level is a partly filled band, which can hide a real Jahn–Teller distortion, so that cell's value may itself be too low."}, "charge_before": 0, "captures": "electron", "zero_phonon_line_eV": 1.39, "relaxation_energy_eV": 0.15, "mean_phonon_energy_meV": 78, "huang_rhys_factor": 1.9, "classical_barrier_to_nonradiative_capture_eV": 2.56, "emission_peak_if_radiative_eV": 1.24, "emission_width_at_300_K_eV": 0.27}}}, "DD-RSH-CAM": {"method": {"name": "DD-RSH-CAM supercell at one k-point, with the atoms relaxed from where r²SCAN left them after a search in PBEsol, and corrected for its size, with r²SCAN's changes of energy in a larger supercell of 128 atoms at four k-points", "program": "Our DFT code, after the semilocal runs in VASP 6.6.1, with our own scripts for the search, the relaxations and the size correction", "known_error": "As it's run here, 20 levels of single acceptors were 0.53 eV from measured ones on average, or 122% of their mean depth, and mostly too deep. We count that as a miss. It gave no value for 4 more, which may be the harder ones. The tests of the method as it's run here weren't blind: the calculation, and our rules for which values count, were refined after results on those cases had been seen, though nothing was fitted to them."}, "values": {"host_band_gap_eV": 1.95, "stable_charges": [1, 0, -1], "transition_levels": [{"charges": "+1/0", "above_valence_band_eV": 0.2, "below_conduction_band_eV": 1.75}, {"charges": "0/-1", "above_valence_band_eV": 0.64, "below_conduction_band_eV": 1.32}], "capture_of_a_carrier": {"check_of_the_relaxation_energy": {"method": "r²SCAN in VASP, on its own structures, corrected for each cell's size", "in_the_first_supercell_at_one_k_point_eV": 0.11, "in_128_atoms_with_four_k_points_eV": 0.07, "note": "With those four the defect's level is a partly filled band, which can hide a real Jahn–Teller distortion, so that cell's value may itself be too low."}, "charge_before": 0, "captures": "electron", "zero_phonon_line_eV": 1.32, "relaxation_energy_eV": 0.15, "mean_phonon_energy_meV": 78, "huang_rhys_factor": 1.9, "classical_barrier_to_nonradiative_capture_eV": 2.3, "emission_peak_if_radiative_eV": 1.17, "emission_width_at_300_K_eV": 0.27}}}}, "formation_energy_from_the_elements_in_mid_gap": {"about": "The guest comes from its element at 0 K, and any atom that it replaces returns to its own, so no compound limits their chemical potentials. The Fermi level is in the middle of HSE06's gap, and each method has its own lowest charge there. The elements have r²SCAN's structures and magnetic orders in each method, but for weak moments and moves worth under 0.05 eV, and any change that r²SCAN found in a larger supercell is added in each. Unless it's noted otherwise, the r²SCAN and rev-vdW-DF2 values are VASP's, shifted by our DFT code's difference from it on single points in r²SCAN. The HSE06 value comes from the same code and supercells as its levels, with no dispersion forces. The rev-vdW-DF2 value comes from single points in VASP on r²SCAN's structures and spins, at each charge within 0.5 eV of the lowest in r²SCAN. HSE06's and rev-vdW-DF2's formation energies haven't been checked against measurements.", "r²SCAN": {"program": "VASP, shifted towards our DFT code", "charge": -1, "energy_eV": 4.29}, "HSE06": {"program": "our DFT code", "charge": -1, "energy_eV": 4.25, "by_charge_with_fermi_level_at_valence_band_top_eV": {"+1": 4.55, "0": 4.67, "−1": 5.23}}, "rev-vdW-DF2": {"program": "VASP, shifted towards our DFT code", "charge": -1, "energy_eV": 4.1}, "agreement": {"on_the_sign": "they agree", "spread_eV": 0.19, "spread_as_percent_of_the_mean_size": 5}}, "explaining_quantities": {"about": "These are for the first supercell, and the charges that came out stable, except those whose energy is only an estimate. Each functional relaxes from the last one's structure, and stops once it's predicted to gain under 8 meV more (16 in r²SCAN, after its first step), so distances may be a few hundredths of an Å off its own minimum, or still the last one's. One k-point can split bonds that should be equal, by as much as 6% for a soft centre in a narrow gap, and so a splitting of that size doesn't show a real distortion. A guest's move off its site may be false too. Orbitals are Kohn–Sham ones at the supercell's one k-point, which misses the band edges, and count from that functional's own valence-band top with no correction for the cell's charge, so they aren't transition levels. The nearest atoms needn't all be bonded.", "host_band_edges_on_r²SCAN's_structure_with_the_mean_potentials_aligned": {"r²SCAN": {"valence_band_top_eV": 0.0, "conduction_band_bottom_eV": 1.44}, "HSE06": {"valence_band_top_eV": -0.38, "conduction_band_bottom_eV": 1.58}}, "host_static_permittivity_in_r²SCAN_principal_values": [8.8, 8.8, 8.8], "r²SCAN": {"moments_and_shares": "within VASP's atomic spheres", "nearest_atoms_of_the_replaced_atom_Å": {"P": [1.96, 1.96, 1.97, 1.97]}, "by_charge": {"+1": {"is_settled": false, "nearest_atoms_Å": {"P": [2.25, 2.25, 2.28, 2.28]}, "guest_off_its_site_Å": 0.16, "largest_move_of_a_host_atom_Å": 0.41, "the_cell's_moment_μB": 0, "highest_filled_orbital": {"eV": -0.07, "percent_on_the_guest": 6}, "lowest_empty_orbital": {"eV": 0.42, "percent_on_the_guest": 4}}, "0": {"nearest_atoms_Å": {"P": [2.23, 2.23, 2.26, 2.26]}, "guest_off_its_site_Å": 0.05, "largest_move_of_a_host_atom_Å": 0.33, "the_cell's_moment_μB": 1, "moment_on_the_guest_μB": 0.03, "highest_filled_orbital": {"eV": 0.16, "percent_on_the_guest": 4}, "lowest_empty_orbital": {"eV": 0.54, "percent_on_the_guest": 5}}, "-1": {"nearest_atoms_Å": {"P": [2.21, 2.22, 2.23, 2.23]}, "guest_off_its_site_Å": 0.02, "largest_move_of_a_host_atom_Å": 0.27, "the_cell's_moment_μB": 0, "highest_filled_orbital": {"eV": 0.38, "percent_on_the_guest": 6}, "lowest_empty_orbital": {"eV": 2.06, "percent_on_the_guest": 1}}}}, "HSE06": {"moments_and_shares": "Hirshfeld's and Voronoi's, in our DFT code", "nearest_atoms_of_the_replaced_atom_Å": {"P": [1.96, 1.96, 1.97, 1.97]}, "by_charge": {"+1": {"nearest_atoms_Å": {"P": [2.26, 2.26, 2.31, 2.31]}, "guest_off_its_site_Å": 0.15, "largest_move_of_a_host_atom_Å": 0.44, "the_cell's_moment_μB": 0, "highest_filled_orbital": {"eV": -0.04, "percent_on_the_guest": 10}, "lowest_empty_orbital": {"eV": 0.84, "percent_on_the_guest": 6}}, "0": {"nearest_atoms_Å": {"P": [2.25, 2.25, 2.27, 2.27]}, "guest_off_its_site_Å": 0.06, "largest_move_of_a_host_atom_Å": 0.35, "the_cell's_moment_μB": 1, "moment_on_the_guest_μB": 0.07, "highest_filled_orbital": {"eV": 0.11, "percent_on_the_guest": 6}, "lowest_empty_orbital": {"eV": 0.97, "percent_on_the_guest": 8}}, "-1": {"nearest_atoms_Å": {"P": [2.23, 2.23, 2.24, 2.24]}, "guest_off_its_site_Å": 0.02, "largest_move_of_a_host_atom_Å": 0.28, "the_cell's_moment_μB": 0, "highest_filled_orbital": {"eV": 0.34, "percent_on_the_guest": 8}, "lowest_empty_orbital": {"eV": 2.6, "percent_on_the_guest": 1}}}}, "DD-RSH-CAM": {"moments_and_shares": "Hirshfeld's and Voronoi's, in our DFT code", "nearest_atoms_of_the_replaced_atom_Å": {"P": [1.96, 1.96, 1.97, 1.97]}, "by_charge": {"+1": {"nearest_atoms_Å": {"P": [2.26, 2.26, 2.31, 2.31]}, "guest_off_its_site_Å": 0.16, "largest_move_of_a_host_atom_Å": 0.44, "the_cell's_moment_μB": 0, "highest_filled_orbital": {"eV": -0.04, "percent_on_the_guest": 10}, "lowest_empty_orbital": {"eV": 0.97, "percent_on_the_guest": 6}}, "0": {"nearest_atoms_Å": {"P": [2.25, 2.25, 2.27, 2.27]}, "guest_off_its_site_Å": 0.06, "largest_move_of_a_host_atom_Å": 0.35, "the_cell's_moment_μB": 1, "moment_on_the_guest_μB": 0.07, "highest_filled_orbital": {"eV": 0.13, "percent_on_the_guest": 6}, "lowest_empty_orbital": {"eV": 1.09, "percent_on_the_guest": 8}}, "-1": {"nearest_atoms_Å": {"P": [2.23, 2.23, 2.24, 2.24]}, "guest_off_its_site_Å": 0.02, "largest_move_of_a_host_atom_Å": 0.28, "the_cell's_moment_μB": 0, "highest_filled_orbital": {"eV": 0.35, "percent_on_the_guest": 8}, "lowest_empty_orbital": {"eV": 2.58, "percent_on_the_guest": 1}}}}}, "structure": {"host": {"relaxed_in": "r²SCAN", "relaxed_by": "our DFT code", "cell": {"a": 4.536}, "sites": [["B", "4a", 0, 0, 0], ["P", "4c", 0.25, 0.25, 0.25]], "starting_structure": "a measured one from the Crystallography Open Database"}, "defect_in_r²SCAN": {"supercell_vectors_Å": [[-6.804, 0.0, 6.804], [0.0, 6.804, 6.804], [-6.804, 6.804, 0.0]], "the_16_nearest_atoms_from_the_guest_by_charge_Å": {"+1, not settled": [["P", 1.25, -1.25, -1.4], ["P", -1.25, 1.25, -1.4], ["P", 1.38, 1.37, 1.2], ["P", -1.37, -1.37, 1.2], ["B", 0.0, 2.3, 2.13], ["B", -2.3, 0.01, 2.13], ["B", 0.01, -2.3, 2.13], ["B", 2.31, -0.01, 2.13], ["B", -2.28, -2.28, -0.22], ["B", 2.28, 2.28, -0.22], ["B", -2.29, 2.29, -0.18], ["B", 2.29, -2.29, -0.18], ["B", -2.28, 0.0, -2.45], ["B", 0.0, 2.28, -2.44], ["B", 0.01, -2.28, -2.45], ["B", 2.28, 0.0, -2.44]], "0": [["P", 1.27, -1.27, -1.33], ["P", -1.27, 1.27, -1.33], ["P", -1.32, -1.31, 1.27], ["P", 1.32, 1.33, 1.27], ["B", 0.0, -2.29, 2.24], ["B", 2.3, 0.0, 2.24], ["B", -2.3, 0.02, 2.24], ["B", -0.01, 2.31, 2.24], ["B", 2.29, -2.28, -0.07], ["B", -2.29, -2.29, -0.08], ["B", 2.29, 2.3, -0.08], ["B", -2.29, 2.3, -0.07], ["B", 0.01, -2.28, -2.35], ["B", 2.29, 0.0, -2.35], ["B", -2.29, 0.01, -2.35], ["B", -0.01, 2.3, -2.35]], "-1": [["P", -1.29, -1.29, 1.26], ["P", 1.29, 1.29, 1.26], ["P", 1.28, -1.28, -1.31], ["P", -1.27, 1.28, -1.31], ["B", 0.0, 2.3, 2.27], ["B", -2.29, 0.0, 2.28], ["B", 0.0, -2.3, 2.27], ["B", 2.3, 0.0, 2.28], ["B", -2.29, 2.29, -0.04], ["B", 2.29, -2.29, -0.04], ["B", -2.3, -2.3, -0.02], ["B", 2.3, 2.3, -0.02], ["B", -2.29, 0.01, -2.32], ["B", -0.01, 2.29, -2.32], ["B", 0.02, -2.29, -2.32], ["B", 2.3, -0.02, -2.32]]}}}, "notes": {"on all the methods": ["Charges from +3 to −1 were calculated, in a supercell of 54 atoms whose images lie 9.6 Å apart. There, at one mean-value k-point, away from Γ, VASP relaxed 28 defect structures with PBEsol, and then, with r²SCAN, the best at each charge that the defect held. A relaxation stops, often at its first step in the second functional, once it is predicted to gain under 4 meV more in the first or 8 meV in the second (16 after its first step), and that gain is counted. One that runs out of steps may have up to 50 meV left. The size correction (after Kumagai and Oba) uses a static permittivity of 8.8. Of the structures in PBEsol, 12 began from random distortions, at charges of +1, 0 and −1. Where PBEsol left other forms near the best there, the lowest few were relaxed in r²SCAN too. That stage found no clearly lower state that is counted.", "This Mg has no valence electron left to give once the defect's charge is −1, so at +1 the further holes are on the host's atoms.", "Only the nearest neighbours are listed, so longer bonds may be left out.", "Every value leaves out spin–orbit coupling, which in r²SCAN hardly changes the host's gap.", "The host was relaxed with its symmetry kept. On a coarser k-mesh that both codes took, VASP's gap with the supercell's PAW files differs from our DFT code's in HSE06 by −0.009 eV (−0.5%), and in DD-RSH-CAM by +0.012 eV (+0.6%).", "DD-RSH-CAM's share of exact exchange comes from the electronic permittivity in r²SCAN, and wasn't made self-consistent. Fitted to the screening in the random-phase approximation on r²SCAN's bands, its inverse range is 1.42 Å⁻¹.", "The search can still miss a lower structure. In 91 settled defects of a random sample, twelve further random starting structures at each charge that they held lowered the least energy at some Fermi level by over 0.1 eV in 11, in r²SCAN's first supercell. The median of those falls was 0.4 eV (17% of the gap), and the largest 1.9 eV. Counting unstable charges too, 27 of 424 states fell by over 0.1 eV. This record's values include no such further random structures.", "To scale any error here, 0.1 eV is 5.1% of this crystal's gap in HSE06. The tests and other runs of ours that the methods' notes cite mostly used earlier builds of the programs."], "on r²SCAN": ["Aligned by the mean electrostatic potential, HSE06's valence-band top lies 0.38 eV below r²SCAN's, and its conduction-band bottom 0.14 eV above r²SCAN's, whose gap is 1.44 eV with the supercell's settings. Unless it is said below, a deep level stays put while those edges move, so its depth changes by that edge's shift.", "With r²SCAN, VASP also relaxed the states that are stable or nearly so in a larger supercell, of 128 atoms whose images lie 12.8 Å apart, and corrected them likewise. That changed their energies by −0.01 eV at +1, −0.18 eV at 0 and −0.45 eV at −1. In that cell they and the perfect crystal were last relaxed with four k-points in place of one, which by itself changed their energies by up to 0.13 eV. The results include those changes, while the structures and the relaxation that follows a capture are the first cell's. Any other charge takes the change of the nearest one that was repeated. Counting from the valence-band top, the first cell alone gave (+1/0) at 0.49 eV; (0/−1) at 1.05 eV. Not all of that is settled. A still larger cell might move (+1/0), (0/−1) and the formation energy by up to as much again, either way.", "It isn't clear whether one of its orbitals shifts with a band edge from r²SCAN to HSE06, which leaves its donor level (between 1.64 and 1.96 eV below the conduction-band bottom) unsettled.", "At a charge of −1, it has 4 P at 2.22 Å, where B had 4 P at 1.96 Å. At a charge of 0, with one unpaired electron and 39% of the atoms' spin on two P, it has 4 P at 2.23 to 2.26 Å, where B had 4 P at 1.96 Å. At a charge of +1, it has 4 P at 2.25 to 2.28 Å, where B had 4 P at 1.96 Å.", "By the forces that set off that motion, the phonons' mean energy is 83 meV, and so the Huang–Rhys factor is 1.4. That makes the band 0.23 eV wide at half its height in the cold, and 0.24 eV at 300 K. The two states' parabolas cross 2.5 eV up, which is the classical barrier to capture without light. Any error in HSE06's gap passes into these energies. Stiff modes rule the phonons' mean energy, so the Huang–Rhys factor is a lower bound. In our tests of an earlier version of this method in GaN, emission peaks were 0.15 to 0.9 eV too low, or 4 to 26% of its gap.", "The energy at a charge of +1 turns on whether one of its orbitals shifts with a band edge from r²SCAN to HSE06, so neither that nor its levels are settled. Whether a charge more positive than 0 is stable isn't known, since that turns on an energy that this method can't give.", "These numbers aren't settled, and are only for information. With the Fermi level at the valence-band top, the formation energy came out at 6.31 eV at a charge of +3, 5.60 eV at +2 and 4.64 eV at +1. Counted from the valence-band top, the runs put the level (+1/0) at 0.32 eV.", "The supercell's shape and volume were held, and the strain around this Mg reaches its images, so the formation energies may be too high or too low.", "The chemical potentials rest on energies at 0 K in r²SCAN, by our DFT code, of the elements, the host and any competing phases, each relaxed within its symmetry and searched for lower magnetic states in small cells. Those phases were picked from lists of known and predicted crystals by earlier calculations and learned potentials' estimates, so one may have been missed. Unmeasured cells that seem to be only the host with a little of the guest weren't counted."], "on HSE06": ["Our DFT code then relaxed the perfect cell and five of the defect's structures in HSE06, on the same lattice. The perfect cell's atoms hardly moved. The valence-band top is the perfect cell's highest level, moved by HSE06's step from its k-point to the true top, and the gap of 2.0 eV is HSE06's by our DFT code.", "At each structure's end our DFT code searched for a lower electronic state, with the net spin free. The atoms were held in that search, so it can miss a state that is lower only once they have moved. For the states that count it found none more than 0.03 eV lower.", "With r²SCAN, VASP also relaxed the states that are stable or nearly so in a larger supercell, of 128 atoms whose images lie 12.8 Å apart, and corrected them likewise. That changed their energies by −0.01 eV at +1, −0.18 eV at 0 and −0.45 eV at −1. In that cell they and the perfect crystal were last relaxed with four k-points in place of one, which by itself changed their energies by up to 0.13 eV. HSE06 wasn't run in that cell, and its energies at those charges are given the same changes. A still larger cell might move a level by up to as much again, either way. Any other charge takes the change of the nearest one that was repeated.", "As the Fermi level rises through the gap, the defect's charge goes from +1 to 0, then −1. (+1/0) lies 0.11 eV above the valence-band top and 1.85 eV below the conduction-band bottom. (0/−1) lies 0.57 eV above the valence-band top and 1.39 eV below the conduction-band bottom.", "Counting from the valence-band top, the study from r²SCAN's energies, in the same gap, has (+1/0) at 0.32 eV; (0/−1) at 0.77 eV. Not all of that study's levels are settled.", "At a charge of −1, it has 4 P at 2.23 Å, where B had 4 P at 1.96 Å. At a charge of 0, with one unpaired electron and 38% of the atoms' spin on two P, it has 4 P at 2.26 Å, where B had 4 P at 1.96 Å. At a charge of +1, it has 4 P at 2.26 to 2.31 Å, where B had 4 P at 1.96 Å.", "The defect's own relaxation in HSE06 gained 0.04 eV at +3, 0.03 eV at +2, 0.02 eV at +1, 0.01 eV at 0 and 0.01 eV at −1.", "At a charge of 0 the defect can capture an electron from the conduction-band bottom, which frees 1.39 eV. The atoms then move, by 0.7 amu^½ Å in mass-weighted distance, and give 0.15 eV to phonons, so the emission peaks at 1.24 eV. By the forces that set off that motion, the phonons' mean energy is 78 meV, and so the Huang–Rhys factor is 1.9. That makes the band 0.26 eV wide at half its height in the cold, and 0.27 eV at 300 K. The two states' parabolas cross 2.6 eV up, which is the classical barrier to capture without light. Any error in HSE06's gap passes into these energies. Stiff modes rule the phonons' mean energy, so the Huang–Rhys factor is a lower bound. This hybrid's light, as it's calculated here, wasn't checked against measurement.", "The level (+1/0) lies so near the valence-band top that the charge +1 may not be stable."], "on DD-RSH-CAM": ["Our DFT code then relaxed the perfect cell and five of the defect's structures in DD-RSH-CAM, on the same lattice. The perfect cell's atoms hardly moved. The valence-band top is the perfect cell's highest level, moved by DD-RSH-CAM's step from its k-point to the true top, and the gap of 2.0 eV is DD-RSH-CAM's by our DFT code. DD-RSH-CAM's share of exact exchange falls from 100% at short range to 11% at long range, which is the inverse of the crystal's electronic permittivity, and is half way between at 0.3 Å.", "At each structure's end our DFT code searched for a lower electronic state, with the net spin free. The atoms were held in that search, so it can miss a state that is lower only once they have moved. For the states that count it found none more than 0.03 eV lower.", "With r²SCAN, VASP also relaxed the states that are stable or nearly so in a larger supercell, of 128 atoms whose images lie 12.8 Å apart, and corrected them likewise. That changed their energies by −0.01 eV at +1, −0.18 eV at 0 and −0.45 eV at −1. In that cell they and the perfect crystal were last relaxed with four k-points in place of one, which by itself changed their energies by up to 0.13 eV. DD-RSH-CAM wasn't run in that cell, and its energies at those charges are given the same changes. A still larger cell might move a level by up to as much again, either way. Any other charge takes the change of the nearest one that was repeated.", "As the Fermi level rises through the gap, the defect's charge goes from +1 to 0, then −1. (+1/0) lies 0.20 eV above the valence-band top and 1.75 eV below the conduction-band bottom. (0/−1) lies 0.64 eV above the valence-band top and 1.32 eV below the conduction-band bottom.", "Counting from the valence-band top, the study from r²SCAN's energies, in HSE06's gap of 2.0 eV, has (+1/0) at 0.32 eV; (0/−1) at 0.77 eV. Not all of that study's levels are settled.", "At a charge of −1, it has 4 P at 2.23 Å, where B had 4 P at 1.96 Å. At a charge of 0, with one unpaired electron and 37% of the atoms' spin on two P, it has 4 P at 2.26 Å, where B had 4 P at 1.96 Å. At a charge of +1, it has 4 P at 2.26 to 2.31 Å, where B had 4 P at 1.96 Å.", "The defect's own relaxation in DD-RSH-CAM gained 0.03 eV at +3, 0.02 eV at +2, 0.02 eV at +1, 0.01 eV at 0 and 0.01 eV at −1.", "At a charge of 0 the defect can capture an electron from the conduction-band bottom, which frees 1.32 eV. The atoms then move, by 0.7 amu^½ Å in mass-weighted distance, and give 0.15 eV to phonons, so the emission peaks at 1.17 eV. By the forces that set off that motion, the phonons' mean energy is 78 meV, and so the Huang–Rhys factor is 1.9. That makes the band 0.25 eV wide at half its height in the cold, and 0.27 eV at 300 K. The two states' parabolas cross 2.3 eV up, which is the classical barrier to capture without light. Any error in DD-RSH-CAM's gap passes into these energies. Stiff modes rule the phonons' mean energy, so the Huang–Rhys factor is a lower bound. This hybrid's light, as it's calculated here, wasn't checked against measurement."]}, "run_times": ["HSE06 single point, with a search for lower states, in our DFT code (54 atoms): 9 s on one H200.", "HSE06 relaxation, with a search for lower states, in our DFT code (54 atoms): 11 s on one H200.", "HSE06 band edges of the host in our DFT code (2 atoms): 4 s on 16 vCPUs (AMD EPYC).", "HSE06 relaxation, with a search for lower states, in our DFT code, 5 runs (54 atoms): 51 to 171 s each on 8 vCPUs (AMD EPYC, Intel Xeon).", "DD-RSH-CAM single point, with a search for lower states, in our DFT code (54 atoms): 12 s on one H200.", "DD-RSH-CAM relaxation, with a search for lower states, in our DFT code (54 atoms): 9 s on one H200.", "DD-RSH-CAM band edges of the host in our DFT code (2 atoms): 5 s on 16 vCPUs (AMD EPYC).", "DD-RSH-CAM relaxation, with a search for lower states, in our DFT code, 5 runs (54 atoms): 53 to 213 s each on 8 vCPUs (AMD EPYC).", "HSE06 single point, with a search for lower states, in our DFT code (54 atoms): 26 s on 8 vCPUs (AMD EPYC).", "DD-RSH-CAM single point, with a search for lower states, in our DFT code (54 atoms): 20 s on 8 vCPUs (AMD EPYC).", "HSE06 single point of a reference in our DFT code, 2 runs (2 to 12 atoms): 17 to 18 s each on 8 vCPUs (AMD EPYC).", "r²SCAN single point, with a search for lower states, in our DFT code, 4 runs (54 atoms): 19 to 22 s each on 8 vCPUs (AMD EPYC).", "r²SCAN single point of a reference in our DFT code, 2 runs (2 to 12 atoms): 3 s each on 8 vCPUs (AMD EPYC).", "G₀W₀ of the host in our DFT code (2 atoms): 12 s on 16 vCPUs (Intel Xeon).", "G₀W₀ of a doped supercell in our DFT code (54 atoms): 25 s on 16 vCPUs (AMD EPYC)."]}